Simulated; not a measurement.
{"step": "Mo(NH)I* → MoNI* + H*", "face": "β-Mo₂N(001)", "about": "Part of a network of reactions for the thermal atomic layer deposition of Mo2N on itself. The slab was cut from the crystal at rev-vdW-DF2's lattice (a = 4.244, c = 7.987 Å), and is 10.3 Å thick, with its lowest 67% of atoms held and Mo and N outermost. In rev-vdW-DF2 it had the lowest surface energy of 12 endings with the film's own formula, of 8 low-index faces that aren't polar, each in its smallest cell. In rev-vdW-DF2's tests of this slab with Cl, CO and an adatom, a finer k-mesh than the energies' moved an energy of adsorption by up to 0.03 eV (1.3%), a wider cell (where the site was the same) by 0.01 eV (0.4%), and more held layers by 0.01 eV (0.6%), where the percentages are of those energies' mean size. In rev-vdW-DF2 3.5% of the bulk crystal's phonon modes are imaginary, down to 125i cm⁻¹, so it may distort, though this slab didn't. By that functional's static energies this ending would take up more N wherever the film is stable, so a lone fragment here binds to a face that would probably be partly covered. Vibrations are taken on a rigid slab, so by the reduced mass the stretch of a bond to one of its N, other than H's, can be a quarter or more too low. The film is taken to be this form of the crystal, though it may grow in another, or be amorphous.", "method": "Plane-wave PAW DFT in our DFT code. rev-vdW-DF2 made the structures and vibrations, from starts that learned potentials proposed, and r²SCAN+rVV10, optB88-vdW and RPBE are single points on those structures. optB88-vdW is close kin to rev-vdW-DF2, so their agreement shows little, and RPBE has no dispersion, so it binds large fragments too weakly. A star marks what is adsorbed. Each fragment is alone in its cell on a clean face, where a film that grows is crowded and rough. Energies are electronic, with no zero-point energy unless they say so. The slab is Mo72N36, with its lowest 72 atoms held, in a cell of 1.08 nm² by 25 Å, with a dipole correction. Its k-mesh is 2×2 shifted for structures and 3×3 shifted for energies, which are extrapolated from a Gaussian smearing of 0.2 eV. Each energy had a search for lower electronic states. rev-vdW-DF2's also tested for a magnet, and the other methods have spin only where it found one. Wavenumbers are with the slab held still, so by the reduced mass the stretch of a bond to one of its atoms is too low, by up to about half where that atom is much the lighter. Reactants and products are each at their lowest found, and apart, from runs that aren't among those timed here. Atoms count as bonded within 1.22 times the sum of their covalent radii plus 0.1 Å, and hollows of different stacking aren't told apart.", "search": "The learned potential PET-MAD began 18 scans and 40 guesses with the bonds half made, and refined the lowest, which it also tried at 24 other places. Another learned potential climbed from 32 copies of the lowest tops. DFT tried 3 of the lowest paths, and a lower one may exist. Moves between sites and conformers are taken to be faster than the step. One calculator jumped between all these structures, which is the likely cause of any warning on its trajectory's energy.", "known_errors": ["Against 15 barriers of small molecules on Ru, Rh, Ir and NiAl, derived from measurements (three are those of functionals that match molecular beams, one of them RPBE), the mean absolute error was 0.41 eV (46% of the mean size) in rev-vdW-DF2, 0.50 (55%) in r²SCAN+rVV10, 0.35 (39%) in optB88-vdW and 0.16 (18%) in RPBE. On average rev-vdW-DF2 put the 7 from the gas 0.56 eV (77%) too low, the 5 splittings on the surface 0.29 eV (31%) too low and the 3 recombinations 0.28 eV (22%) too high. In rev-vdW-DF2, 29 differences between them of over 0.2 eV (0.87 on average) were 58% off, and 86% had the right sign. So rev-vdW-DF2 missed our pass mark (0.2 eV and 25%, with differences under 50% off and 85% right in sign). RPBE met it. Trends between faces are barely tested. No measured case had a halogen, a precursor or a large ligand, or was on Mo or a silicide.", "In all 26 whole reactions that were checked against tabulated enthalpies (of metal halides, carbonyls and RuO₄), all four methods put the way from the gaseous precursor to the film too far uphill, by a mean 1.6 to 1.9 eV a molecule (47% to 57% of the mean size). Their spread doesn't show this error, and how it's shared among the steps is unknown.", "A random 162 steps were searched again on PET-MAD alone, about three times as hard and from another seed. In rev-vdW-DF2 its top was over 0.1 eV lower (about 14% of a typical barrier) in 24, and that much higher in 11. Only 10 of the lower ones were converged saddles that lead to the products, and those were at most 0.5 eV lower.", "As a test of the program alone, VASP made r²SCAN+rVV10 single points on the same structures for 1099 steps of smaller fragments without spin. Its barriers differed from our DFT code's by a mean 0.004 eV (0.6% of their mean size), and by at most 0.03."], "outcome": "The top is a saddle that was converged on DFT's forces, with a negative curvature along its mode. DFT relaxations from its two sides gave the structures before and after it. Those could stop at 0.05 eV/Å, so either may be a shelf and no true minimum.", "top_above_the_reactants_eV": {"rev-vdW-DF2": 1.05, "r²SCAN+rVV10": 1.09, "optB88-vdW": 1.09, "RPBE": 1.04, "range": "0.05 eV, 5% of their mean size (0.04 eV without RPBE)"}, "reaction_energy_eV": {"rev-vdW-DF2": -0.06, "r²SCAN+rVV10": -0.06, "optB88-vdW": -0.02, "RPBE": -0.06, "range": "0.04 eV, of values near zero (0.04 eV without RPBE)", "signs": "too near zero to tell"}, "rates": {"about": "By transition-state theory, at kT/h over the highest in free energy of the top and the two sides, with no tunnelling, diffusion or count of equivalent paths. Where two fragments meet, a constant is per site, and is to be multiplied by both coverages. The adsorbate's atoms vibrate harmonically on a rigid slab, with imaginary modes and those under 50 cm⁻¹ raised to that, which understates the entropy of what is loosely bound.", "°C": [200, 300, 400], "forward": {"rev-vdW-DF2_zero_point_change_to_the_top_eV": -0.15, "rev-vdW-DF2_prefactor_over_the_top_at_300_°C_per_s": "6.3e+12", "log10_rate_constant_per_s": {"rev-vdW-DF2": [3.2, 4.9, 6.1], "r²SCAN+rVV10": [2.7, 4.5, 5.8], "optB88-vdW": [2.8, 4.5, 5.8], "RPBE": [3.3, 5.0, 6.2], "range": [0.6, 0.5, 0.4], "range_without_RPBE": [0.5, 0.4, 0.3]}}, "backward": {"rev-vdW-DF2_zero_point_change_to_the_top_eV": -0.01, "rev-vdW-DF2_prefactor_over_the_top_at_300_°C_per_s": "9.6e+12", "log10_rate_constant_per_s": {"rev-vdW-DF2": [1.2, 3.3, 4.8], "r²SCAN+rVV10": [0.7, 2.9, 4.4], "optB88-vdW": [1.2, 3.3, 4.8], "RPBE": [1.3, 3.4, 4.9], "range": [0.6, 0.5, 0.5], "range_without_RPBE": [0.5, 0.4, 0.4]}}}, "in_rev-vdW-DF2": {"apart": {"Mo(NH)I*": "Mo to 4 Mo; I to 1 Mo; N to 1 Mo", "MoNI*": "Mo to 4 Mo; I to 1 Mo; N to 1 Mo", "H*": "H to 4 Mo"}, "along_the_path": {"before": {"eV_against_the_top_on_the_structures_mesh": -1.05, "parting_N3–H4_Å": 1.02, "bonded": "Mo to 4 Mo; I to 1 Mo; N to 1 Mo"}, "top": {"eV_against_the_top_on_the_structures_mesh": 0.0, "parting_N3–H4_Å": 1.47, "bonded": "Mo to 4 Mo; I to 1 Mo; N to 1 Mo; H to 1 Mo"}, "after": {"eV_against_the_top_on_the_structures_mesh": -1.07, "parting_N3–H4_Å": 2.99, "bonded": "Mo to 4 Mo; I to 1 Mo; N to 1 Mo; H to 5 Mo"}}, "at_the_top": {"bonds_to_the_slab_Å": {"Mo1–Mo(s)": [2.65, 2.68, 2.73, 2.93], "I2–Mo(s)": [2.9], "N3–Mo(s)": [2.06], "H4–Mo(s)": [1.85]}, "own_bonds_Å": {"Mo1–I2": 2.77, "Mo1–N3": 1.79}, "bader_charge_e": -0.74, "bader_charges_e": {"Mo1": 0.7, "I2": -0.44, "N3": -0.98, "H4": -0.02}, "work_function_eV": {"clean": 4.15, "with_it": 4.41}, "d_band_centre_of_the_bonded_atoms_when_clean_eV": -0.3, "largest_move_of_a_slab_atom_Å": 0.16, "wavenumbers_cm-1": "1329i 43 61 97 112 149 221 263 420 518 769 1397", "structure_Å": "Mo1 0.00 0.00 1.57; I2 -1.78 -1.83 2.61; N3 1.22 1.28 1.80; H4 1.88 2.47 1.23; Mo(s) 1.46 1.43 -0.25; Mo(s) -1.60 -1.63 -0.27; Mo(s) 1.34 -1.49 -0.21; Mo(s) -1.49 1.29 -0.21"}}, "doubts": ["Some of these results are doubtful; see the notes after them."], "notes_on_the_results": {"doubts": ["Mo(NH)I* had the program's warning on its electronic state: density in vacuum.", "The top had the program's warning on its electronic state: density in vacuum."]}, "run_times": ["a search for a fragment's poses with the learned potential PET-MAD (112 atoms): 710 s on 16 vCPUs (Intel Xeon).", "a search for a step's saddles with the learned potential PET-MAD (112 atoms): 527 s on 16 vCPUs (Intel Xeon).", "rev-vdW-DF2 search for a saddle and its ends in our DFT code, with the learned potential PET-MAD choosing the steps (112 atoms): 2,298 s on 16 vCPUs (Intel Xeon).", "rev-vdW-DF2 relaxation of a slab in our DFT code (108 atoms): 56 s on 16 vCPUs (AMD EPYC).", "rev-vdW-DF2 single point on a slab in our DFT code, with a search for lower electronic states, 3 runs (108 to 112 atoms): 35 to 557 s each on 16 vCPUs (AMD EPYC, Intel Xeon).", "r²SCAN+rVV10 single point on a slab in our DFT code, with a search for lower electronic states, 2 runs (108 to 112 atoms): 266 to 332 s each on 16 vCPUs (Intel Xeon).", "optB88-vdW single point on a slab in our DFT code, with a search for lower electronic states, 2 runs (108 to 112 atoms): 148 to 247 s each on 16 vCPUs (AMD EPYC, Intel Xeon).", "RPBE single point on a slab in our DFT code, with a search for lower electronic states, 2 runs (108 to 112 atoms): 79 to 180 s each on 16 vCPUs (AMD EPYC, Intel Xeon).", "searches for saddles and their ends with a learned potential, and not DFT (112 atoms): 11 s on one shared H100.", "rev-vdW-DF2 force constants of an adsorbate by finite differences in our DFT code (112 atoms): 485 s on 16 vCPUs (AMD EPYC)."]}